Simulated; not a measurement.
{"formula": "Sm3RuO7", "space_group": "Amm2", "property": "magnetic ground state among collinear orders", "method": {"name": "r²SCAN", "program": "our DFT code", "known_error": "On insulators without a U in our tests, it told rightly whether a magnet has a net moment or is an antiferromagnet in 124 of 135, missed measured ordered moments by 0.4 μB on average, and gave an order to 9 of 22 that really have none. Its competing phases and elements may have used one too. Put on one zero, their energies agreed within 0.13 meV per atom in nine of ten, but about one magnetic run in fifty ended in another state."}, "notes": ["The moments are spins alone, and a site's is that within a sphere whose radius is about 0.4 of its atom's shortest bond. That holds only a third to three quarters of a 4d or 5d ion's spin.", "A label such as O2 counts that element's sites, in the structure's order.", "Sm is calculated as trivalent, with its 4f electrons held in the core, so their moment and levels are left out. Its PAW file is pslibrary's, regenerated with an added f projector that was set by agreement with VASP.", "Sm's empty 4f level may really lie below the conduction band, and narrow the gap."], "caution": "Some of these results are doubtful; see the notes after them.", "structure": {"cell": {"a": 7.431, "b": 10.722, "c": 7.449}, "sites": [["Sm", "4c", 0.2475, 0, 0], ["Sm", "4d", 0, 0.2196, 0.3357], ["Sm", "4e", 0.5, 0.2268, 0.7306], ["Ru", "4c", 0.2515, 0, 0.537], ["O", "2a", 0, 0, 0.4583], ["O", "2b", 0.5, 0, 0.6264], ["O", "4d", 0, 0.1336, 0.0583], ["O", "4e", 0.5, 0.1312, 0.0069], ["O", "8f", 0.2117, 0.126, 0.7279], ["O", "8f", 0.2927, 0.1287, 0.3638]], "relaxed_in": "r²SCAN", "starting_structure": "a measured one from the Crystallography Open Database"}, "values": {"magnetic_order_without_4f_moments": "antiferromagnetic", "kind_of_order_is_decided_in_this_method": true, "net_moment_without_4f_moments_μB_per_formula_unit": 0.0, "site_moments_without_4f_moments_μB": {"Ru": [1.52, -1.52], "O2": [0.1, -0.1], "O5": [0.1, -0.1], "O6": [0.18, -0.18]}, "list_of_orders": [{"order": "spins opposed in all of the Ru–Ru pairs at 3.73 Å and half at 6.51 Å", "energy_meV_per_magnetic_atom": -5.2}, {"order": "the ground state's order (spins opposed in half of the Ru–Ru pairs at 3.73 Å and half at 6.51 Å)", "energy_meV_per_magnetic_atom": -4.7}, {"order": "spins opposed in none of the Ru–Ru pairs at 3.73 Å and half at 6.51 Å", "energy_meV_per_magnetic_atom": -4.4}, {"order": "spins opposed in all of the Ru–Ru pairs at 3.73 Å and all at 6.51 Å", "energy_meV_per_magnetic_atom": -3.7}, {"order": "parallel spins", "energy_meV_per_magnetic_atom": 0}]}, "ground_state": {"method": "r²SCAN", "program": "our DFT code", "energy_above_hull_meV_per_atom": 0}, "notes_on_the_results": {"notes": ["By their coarse meshes of k-points, the list's energies can be several meV off.", "The crystal's relaxation began in space group Cmcm with 22 atoms in the primitive cell, and didn't keep that symmetry.", "Spins are parallel out to 3.69 Å, and opposed in all of the Ru–Ru pairs at 3.74 Å. The spins form (111) layers 2.4 Å apart, two up and two down. The pairs that O bridges at over 140° are Ru–O–Ru at 3.69 Å (140°), all parallel; and Ru–O–Ru at 3.74 Å (145°), all opposed.", "This is the lowest state found from ten collinear starts. The list's distances and energies, per Ru, are from rougher runs with fewer k-points, on the structure to which parallel spins first relaxed. With the two compared states relaxed and with the full k-points, this state lies 8.9 meV per Ru below parallel spins. The order that is lowest in the list ends 17.6 meV per Ru above this one. It seems to lack the change of structure that this one has. So that difference may be no coupling of the spins, and the pattern of the opposed spins is in doubt. In rougher runs, whose k-points may differ, another magnetic order has nearly the lowest one's energy, and a gap in r²SCAN that is about 0.3 eV narrower. The list leaves out further states, from −3.0 up.", "Parallel spins gain 16.2 meV per Ru by a distortion that changes the crystal's symmetry, to which an opposed order led, and the comparison allows for that.", "Without a U, the gap in r²SCAN of a compound with moments on an open d shell can be several times too narrow.", "The ground state leaves out spin–orbit coupling, which is strong on Ru, and can change or remove the moments, and with them the order and any gap."]}}